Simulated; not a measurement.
{"material": "amorphous SiO₂/largely crystalline HfO₂ with an oxide layer of Zr, at 3.6×10¹⁴ cations/cm²", "family": "thinner and thicker dipole layers between amorphous silica and largely crystalline hafnia", "design": {"dopant": "Zr", "codopant": null, "share": 50, "cations": 4}, "added_cations_1e14_per_cm2": {"Zr": 3.63}, "method": "Learned potentials made this structure. NEP89 quenched the two films, and PET-MAD relaxed them, and then, with every mass set to 25 u, melted the middle of the stack at 5000 K, held it at 3200 K for 4.5 ps, cooled it to 1400 K in 9 ps and then to 100 K, and relaxed it. r²SCAN at 500 eV (PAW, Γ point, dipole correction) then relaxed it for up to 12 steps, towards 0.12 eV/Å. Atoms tagged 0 stayed where the potentials put them, and those tagged 2 moved as one body. The undoped stacks' and crystalline oxides' values were calculated beforehand in the DFT code, with the same PAW files. A threshold shift is the vacuum step of a blank, which is the same stack with a layer of HfO₂, less this stack's. The blank's layer has as many cations as this one. What HSE06 adds to the blank is taken from a blank with eight. No cell was tested for whether bonds still join the silica to the hafnia.", "check_against_measurements": "At this dose the method failed its check. With La, Al and Y, mean shifts from the blank were 0.165 V off, where predicting no shift gives 0.166, though the three came out in the measured order. From the stack with no layer, which wasn't the check's zero, they were 0.05 V off. The measured values were interpolated or scaled from other doses, and the other elements and quantities are unchecked at this one. No measured shift was compared for Zr.", "limits": "There is no silicon channel, gate metal or fixed charge, and the layer was put at the interface by hand. The potentials have no explicit long-range electrostatics. PET-MAD's energies favour large dipoles more than r²SCAN's do, so it probably exaggerates differences between layers. The slab's free faces can set its gap. The melt's height is fixed by an assumed volume for each oxide, which the added thickness mostly repeats.", "note": "This is one small glass. Its step scatters from glass to glass by 0.6 to 1.2 V, depending on the layer, so only the mean of many is a prediction. A state's shares are as the DFT code divides it among the atoms, and another division would give other shares.", "zero_of_the_shifts": "The blank only adds HfO₂ to HfO₂, which should shift nothing, yet its vacuum step lies 0.21 ± 0.05 V from that of the stack with no layer, for an unknown cause. So the zero of these shifts is unsure by about that much, and those from the blank were mostly more negative than the measured ones. This layer's mean shift is negative from the blank and positive from the stack with no layer, so the calculation doesn't show which way it moves a threshold.", "threshold_shift_of_all_cells_V": {"mean": -0.005, "standard_error": 0.066, "cells": 126, "mean_from_the_stack_with_no_layer": 0.207}, "r2SCAN": {"vacuum_step_hafnia_less_silica_eV": -1.032, "slab_gap_eV": 4.326, "highest_filled_state_shares": {"O": 0.94, "Si": 0.0, "Hf": 0.05, "Zr": 0.0}, "lowest_empty_state_shares": {"O": 0.39, "Si": 0.01, "Hf": 0.29, "Zr": 0.31}, "threshold_shift_V": -0.834, "largest_force_left_eV_per_angstrom": 0.071, "dopants": {"Zr": {"effective_coordination_number": 4.95, "oxygen_bond_angstrom": 2.068, "share_of_its_oxygens_on_Si": 0.28, "share_of_its_oxygens_on_Hf": 0.72}}, "Si_O_Si_bridges": 44, "oxygens_on_one_Si": 8, "O_O_bonds": 0}, "structure_from_the_learned_potentials": {"cell_angstrom": [10.5, 10.5, 28.0], "elements": "O Si O O Si Si O O O O O Si O Si O Si O O Si O O O O Si Si O Si O Si O Si O O O Si Si O O Si O O O Si O Si O Si Si Si O O O Si Si O O O Si O O O O O O O Si O O O O O O O O O Hf Hf O O O O O O O O Hf O O O O O O O Hf O O O O O O Hf Hf O O O O Hf O Hf Hf O O O Hf Hf O O O O Hf O O O Hf O Hf O O O Hf Hf Hf O Hf O Hf O Hf Hf Hf Hf O O Hf Zr O Zr Zr O O O O O O O Zr", "tags": "100000110010011000101101101111001010101110010001001100001110001000001010212211122222122112221212211112211111122111121221112122222222221111221111111111111111", "positions_angstrom": [[8.514, 9.24, 9.652], [5.124, 1.172, 6.259], [5.323, 3.706, 8.597], [8.865, 1.651, 5.962], [7.66, 2.62, 6.481], [10.136, 1.412, 6.932], [8.104, 1.604, 12.552], [3.535, 1.021, 10.188], [8.237, 4.099, 6.228], [4.528, 6.225, 8.603], [9.183, 7.302, 14.06], [8.641, 9.618, 8.089], [7.549, 8.554, 5.237], [3.124, 1.578, 13.175], [2.839, 2.722, 12.064], [0.167, 6.698, 8.623], [8.772, 8.165, 7.387], [3.753, 8.69, 9.064], [2.928, 10.117, 9.482], [9.89, 0.076, 7.81], [10.039, 4.115, 10.305], [3.882, 6.547, 14.231], [0.75, 8.021, 7.827], [8.114, 6.76, 12.897], [1.188, 9.792, 11.978], [2.434, 0.303, 8.123], [7.293, 8.833, 10.642], [7.642, 8.029, 11.985], [2.722, 2.468, 10.464], [3.184, 3.879, 9.77], [5.025, 7.752, 8.648], [9.002, 6.321, 5.418], [6.387, 2.068, 10.355], [10.246, 2.674, 7.961], [9.195, 0.621, 13.317], [6.013, 2.256, 8.794], [10.154, 10.326, 12.239], [3.163, 4.462, 7.2], [10.212, 2.657, 9.625], [0.688, 5.471, 12.455], [6.934, 10.322, 11.241], [3.552, 1.296, 5.879], [1.809, 5.321, 6.897], [1.406, 8.348, 12.682], [9.44, 5.14, 6.447], [1.423, 5.681, 8.45], [2.34, 0.419, 6.513], [10.155, 5.466, 11.215], [8.935, 7.883, 5.778], [7.305, 10.165, 7.364], [1.67, 9.674, 10.424], [8.166, 10.106, 14.119], [4.047, 4.688, 8.592], [1.264, 8.144, 6.278], [5.156, 1.198, 7.897], [0.493, 4.634, 6.177], [6.168, 8.049, 9.781], [7.666, 1.321, 11.014], [9.014, 1.643, 10.151], [9.471, 5.82, 7.924], [0.996, 1.225, 6.107], [10.416, 8.448, 5.374], [8.685, 5.675, 11.866], [2.024, 6.709, 6.031], [6.22, 2.295, 5.769], [6.49, 9.203, 6.316], [7.465, 2.416, 8.085], [5.609, 8.139, 7.172], [10.38, 6.764, 10.207], [2.268, 9.375, 5.99], [1.168, 2.125, 10.098], [5.518, 10.246, 5.582], [4.386, 5.009, 22.713], [7.65, 6.989, 16.748], [6.87, 10.258, 20.945], [8.345, 3.258, 22.332], [7.551, 6.856, 18.86], [7.585, 9.806, 17.161], [6.278, 4.688, 16.175], [1.62, 3.255, 20.946], [4.388, 8.507, 22.709], [6.867, 3.259, 20.95], [9.593, 3.266, 20.745], [4.388, 1.508, 22.71], [4.732, 7.372, 16.819], [5.755, 5.009, 21.24], [4.346, 10.26, 20.752], [2.232, 7.136, 18.118], [1.461, 4.414, 15.649], [1.62, 6.755, 20.948], [1.946, 1.503, 22.76], [9.64, 1.51, 22.698], [8.389, 5.096, 18.399], [0.507, 5.005, 21.231], [7.075, 2.695, 18.354], [7.2, 8.509, 22.761], [1.945, 5.002, 22.761], [10.207, 6.138, 16.588], [5.192, 0.215, 15.676], [4.307, 2.246, 17.424], [8.524, 5.054, 16.284], [0.51, 8.504, 21.229], [4.342, 6.76, 20.754], [8.443, 8.474, 19.249], [4.58, 8.995, 13.156], [5.764, 8.15, 18.98], [3.305, 0.944, 16.377], [1.411, 1.386, 16.904], [9.461, 9.984, 18.532], [0.51, 1.504, 21.228], [7.201, 1.507, 22.76], [9.946, 1.405, 18.961], [3.545, 4.933, 17.855], [1.638, 8.782, 17.04], [0.598, 2.558, 15.594], [1.946, 8.506, 22.76], [10.146, 9.347, 16.566], [6.869, 6.758, 20.95], [1.623, 10.255, 20.943], [1.43, 5.362, 17.505], [3.571, 9.749, 17.61], [9.561, 3.28, 16.818], [9.639, 5.01, 22.706], [8.989, 3.141, 18.753], [9.64, 8.506, 22.701], [8.346, 6.756, 22.333], [4.34, 3.263, 20.755], [9.593, 6.759, 20.744], [7.198, 5.008, 22.763], [3.091, 3.254, 22.339], [8.347, 10.256, 22.33], [5.758, 1.507, 21.238], [9.596, 10.258, 20.744], [3.093, 10.254, 22.336], [0.656, 9.035, 18.878], [5.467, 3.738, 17.771], [9.434, 4.589, 14.584], [4.15, 6.687, 18.631], [3.092, 6.754, 22.339], [5.758, 8.508, 21.238], [5.576, 9.233, 17.061], [5.785, 5.371, 19.088], [0.504, 4.648, 19.027], [2.878, 8.301, 13.999], [0.438, 5.877, 14.44], [10.1, 1.472, 14.306], [8.464, 8.666, 15.669], [5.876, 10.234, 13.798], [1.599, 7.355, 15.448], [6.324, 8.504, 15.168], [2.488, 9.714, 15.354], [6.889, 6.134, 13.71], [4.704, 1.257, 13.252], [2.592, 2.025, 14.655], [2.249, 0.261, 12.744], [5.566, 6.45, 15.141]]}, "structure_after_r2SCAN": {"cell_angstrom": [10.5, 10.5, 28.0], "elements": "O Si O O Si Si O O O O O Si O Si O Si O O Si O O O O Si Si O Si O Si O Si O O O Si Si O O Si O O O Si O Si O Si Si Si O O O Si Si O O O Si O O O O O O O Si O O O O O O O O O Hf Hf O O O O O O O O Hf O O O O O O O Hf O O O O O O Hf Hf O O O O Hf O Hf Hf O O O Hf Hf O O O O Hf O O O Hf O Hf O O O Hf Hf Hf O Hf O Hf O Hf Hf Hf Hf O O Hf Zr O Zr Zr O O O O O O O Zr", "tags": "100000110010011000101101101111001010101110010001001100001110001000001010212211122222122112221212211112211111122111121221112122222222221111221111111111111111", "positions_angstrom": [[8.532, 9.224, 9.645], [5.124, 1.172, 6.259], [5.323, 3.706, 8.597], [8.865, 1.651, 5.962], [7.66, 2.62, 6.481], [10.136, 1.412, 6.932], [8.143, 1.542, 12.534], [3.544, 1.003, 10.178], [8.237, 4.099, 6.228], [4.528, 6.225, 8.603], [9.241, 7.208, 13.97], [8.641, 9.618, 8.089], [7.549, 8.554, 5.237], [3.188, 1.494, 13.107], [2.882, 2.692, 12.055], [0.167, 6.698, 8.623], [8.772, 8.165, 7.387], [3.753, 8.69, 9.064], [2.928, 10.108, 9.474], [9.89, 0.076, 7.81], [10.065, 4.107, 10.234], [3.946, 6.414, 14.106], [0.75, 8.021, 7.827], [8.153, 6.686, 12.83], [1.209, 9.727, 11.937], [2.434, 0.303, 8.123], [7.312, 8.798, 10.625], [7.66, 7.972, 11.95], [2.73, 2.45, 10.458], [3.181, 3.865, 9.758], [5.025, 7.752, 8.648], [9.002, 6.321, 5.418], [6.396, 2.038, 10.349], [10.246, 2.674, 7.961], [9.224, 0.52, 13.266], [6.013, 2.256, 8.794], [10.162, 10.227, 12.179], [3.163, 4.462, 7.2], [10.228, 2.632, 9.616], [0.752, 5.398, 12.364], [6.95, 10.284, 11.229], [3.552, 1.296, 5.879], [1.809, 5.321, 6.897], [1.45, 8.278, 12.614], [9.44, 5.14, 6.447], [1.423, 5.681, 8.45], [2.34, 0.419, 6.513], [10.192, 5.436, 11.156], [8.935, 7.883, 5.778], [7.305, 10.165, 7.364], [1.661, 9.643, 10.377], [8.202, 10.006, 14.062], [4.047, 4.688, 8.592], [1.264, 8.144, 6.278], [5.156, 1.198, 7.897], [0.493, 4.634, 6.177], [6.175, 8.036, 9.769], [7.679, 1.291, 11.002], [9.022, 1.627, 10.136], [9.471, 5.82, 7.924], [0.996, 1.225, 6.107], [10.416, 8.448, 5.374], [8.717, 5.617, 11.786], [2.024, 6.709, 6.031], [6.22, 2.295, 5.769], [6.49, 9.203, 6.316], [7.465, 2.416, 8.085], [5.609, 8.139, 7.172], [10.393, 6.774, 10.2], [2.268, 9.375, 5.99], [1.177, 2.1, 10.103], [5.518, 10.246, 5.582], [4.396, 4.833, 22.574], [7.686, 6.825, 16.628], [6.88, 10.082, 20.807], [8.355, 3.082, 22.194], [7.6, 6.676, 18.746], [7.633, 9.654, 17.067], [6.336, 4.517, 16.05], [1.63, 3.079, 20.808], [4.398, 8.331, 22.571], [6.877, 3.083, 20.811], [9.602, 3.09, 20.606], [4.398, 1.332, 22.571], [4.766, 7.228, 16.69], [5.765, 4.833, 21.101], [4.355, 10.084, 20.614], [2.282, 6.979, 18.014], [1.527, 4.28, 15.523], [1.63, 6.579, 20.81], [1.956, 1.327, 22.621], [9.65, 1.334, 22.56], [8.438, 4.919, 18.278], [0.516, 4.829, 21.093], [7.15, 2.518, 18.198], [7.21, 8.333, 22.622], [1.955, 4.826, 22.623], [10.254, 5.987, 16.462], [5.243, 0.087, 15.591], [4.368, 2.077, 17.379], [8.574, 4.895, 16.16], [0.52, 8.328, 21.091], [4.351, 6.584, 20.616], [8.492, 8.293, 19.115], [4.604, 8.914, 13.072], [5.806, 7.978, 18.85], [3.369, 0.789, 16.325], [1.467, 1.243, 16.823], [9.489, 9.819, 18.412], [0.52, 1.328, 21.09], [7.21, 1.331, 22.621], [10.01, 1.236, 18.839], [3.588, 4.777, 17.711], [1.689, 8.63, 16.942], [0.696, 2.41, 15.499], [1.956, 8.33, 22.622], [10.192, 9.188, 16.449], [6.879, 6.582, 20.812], [1.632, 10.079, 20.805], [1.496, 5.213, 17.386], [3.619, 9.589, 17.518], [9.638, 3.131, 16.678], [9.648, 4.834, 22.567], [9.06, 2.972, 18.609], [9.65, 8.33, 22.562], [8.356, 6.58, 22.195], [4.35, 3.087, 20.616], [9.603, 6.583, 20.606], [7.208, 4.832, 22.624], [3.101, 3.078, 22.2], [8.356, 10.08, 22.192], [5.767, 1.331, 21.1], [9.606, 10.082, 20.606], [3.102, 10.078, 22.197], [0.681, 8.855, 18.758], [5.546, 3.57, 17.655], [9.486, 4.466, 14.455], [4.195, 6.524, 18.499], [3.102, 6.578, 22.2], [5.768, 8.332, 21.099], [5.628, 9.077, 16.95], [5.825, 5.198, 18.948], [0.553, 4.48, 18.882], [2.935, 8.164, 13.908], [0.499, 5.743, 14.357], [10.162, 1.34, 14.242], [8.507, 8.522, 15.572], [5.916, 10.128, 13.716], [1.672, 7.202, 15.363], [6.37, 8.369, 15.067], [2.553, 9.568, 15.263], [6.95, 6.021, 13.634], [4.764, 1.156, 13.143], [2.688, 1.898, 14.608], [2.257, 0.222, 12.674], [5.603, 6.278, 15.048]]}, "run_times": ["melt and quench of 2 cells with the learned potential PET-MAD, 64 runs (156 atoms): 1,876 to 5,556 s each on 4 vCPUs (AMD EPYC, Intel Xeon).", "r²SCAN relaxation, 128 runs (156 atoms): 100 to 693 s each on 16 vCPUs (AMD EPYC, Intel Xeon).", "HSE06 single point, 4 runs (156 atoms): 367 to 879 s each on 16 vCPUs (AMD EPYC, Intel Xeon)."]}